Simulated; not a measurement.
{"formula": "La2Zn3AlGe4", "space_group": "P-4m2", "property": "plasma frequency and Fermi velocity", "method": {"name": "r²SCAN", "program": "The DFT code and BoltzTraP2 26.3.1", "known_error": "In our tests on 28 metals, its plasma frequencies missed the measured ones by 13% in the median and were mostly too high, most of all in the magnets Fe and FeSn, at 1.7 and 2.6 times the measured."}, "notes": ["BoltzTraP2 interpolated the bands from 660 irreducible k-points. The sums over the Fermi surface are at 300 K, without spin–orbit coupling. The plasma frequency is Drude's, unscreened. All electrons are taken to have one mean free path λ, which isn't calculated. Correlations that make electrons heavier are left out."], "structure": {"cell": {"a": 4.549, "c": 9.793}, "sites": [["La", "2g", 0, 0.5, 0.2624], ["Zn", "1a", 0, 0, 0], ["Zn", "2g", 0, 0.5, 0.6207], ["Al", "1b", 0.5, 0.5, 0], ["Ge", "1c", 0.5, 0.5, 0.5], ["Ge", "1d", 0, 0, 0.5], ["Ge", "2g", 0, 0.5, 0.8721]], "relaxed_in": "r²SCAN", "starting_structure": "a calculated one from the Alexandria database"}, "values": {"plasma_frequency_eV": 4.87, "rms_fermi_velocity_1e5_m_per_s": 7.8, "resistivity_times_mean_free_path_1e-16_ohm_m2": 18.0, "lowest_plasma_frequency_eV": 1.67, "highest_plasma_frequency_eV": 5.84, "resistivity_times_mean_free_path_along_best_axis_1e-16_ohm_m2": 12.8, "resistivity_times_mean_free_path_along_worst_axis_1e-16_ohm_m2": 88.2}, "ground_state": {"method": "r²SCAN", "program": "dft", "energy_above_hull_meV_per_atom": 80, "magnetic_order": "none"}, "notes_on_the_results": {"notes": ["The plasma frequency is 5.84 eV in the ab plane and 1.67 along c, with a root mean square of 4.87. On their own k-mesh, these sums have 0.30 states per eV and atom at the Fermi level.", "The resistivity times λ is 12.8 × 10⁻¹⁶ Ω m² in the ab plane and 88.2 along c, with a harmonic mean of 18.0."]}, "run_times": {"this_property": ["r²SCAN single point with band energies (10 atoms, 216 k-points, bands at 50 k-points): 44 s on 4 vCPUs (Intel Xeon).", "r²SCAN single point with band energies, 6 runs (10 atoms, 216 k-points): from 11 s (bands at 252 k-points) to 81 s (bands at 660 k-points) on 16 vCPUs, summing to 4.5 min.", "BoltzTraP2, band interpolation and Boltzmann transport, 4 runs (10 atoms): from 7 s (5 bands, 50 irreducible k-points) to 11 s (6 bands, 660 irreducible k-points) on 4 vCPUs (Intel Xeon), summing to 32 s.", "Together these used 77 vCPU-minutes."]}}